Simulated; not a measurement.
{"formula": "RbIr2F11", "space_group": "Ibam", "property": "Mössbauer parameters", "of": {"nucleus": "193Ir"}, "method": {"name": "r²SCAN", "program": "dft", "known_error": "These runs use the DFT code's usual PAW data, as the ground state did."}, "notes": ["The hyperfine field rests on the calculated magnetic order, leaves out its orbital and dipolar parts, which can be as large, and isn't given as a value. It has hardly been tested at this nucleus, and may be several times off.", "Spin–orbit coupling is left out, which can move the gradients at and beside Ir. In our tests it moved some heavy elements' by next to nothing, and Bi's in Bi₂Se₃ by over half.", "The gradients are those of the magnetic state, whose order, uneven filling of the orbitals or slight distortion can give a site a gradient or an asymmetry that the structure's symmetry forbids.", "The gradient at Ir depends on how its open d shell is filled, which spin–orbit coupling, left out here, can change. In our tests on four salts of Fe with nearly degenerate d orbitals, the splittings were mostly 1.6 to 3 times too large.", "The remaining notes are on the crystal's structure and ground state.", "The ground state's two gaps alone don't show whether spin–orbit coupling has inverted the bands.", "With spin–orbit coupling a gap in r²SCAN is usually too narrow, unless the bands are inverted, so it needn't be nearer the real one than the gap without.", "The magnetic orders were compared without spin–orbit coupling, which is strong on Ir, and can change which is lowest.", "r²SCAN can choose the wrong magnetic order, or give one to a crystal that really has none."], "caution": "The crystal's structure or ground state is in some doubt; see the notes after the results.", "structure": {"cell": {"a": 9.32, "b": 9.634, "c": 11.426}, "sites": [["Rb", "4a", 0, 0, 0.25], ["Ir", "8j", 0.1369, 0.3428, 0], ["F", "4d", 0.5, 0, 0], ["F", "8j", 0.237, 0.6941, 0], ["F", "16k", 0.0292, 0.2535, 0.1165], ["F", "16k", 0.2459, 0.4309, 0.1165]], "relaxed_in": "r²SCAN", "starting_structure": "a calculated one from the Alexandria database"}, "values": {"sites": {"Ir": {"isomer_shift_mm_per_s": -0.54, "quadrupole_splitting_mm_per_s": 0.33, "Vzz_1e21_V_per_m2": 2.1, "asymmetry": 0.22, "Vzz_axis": "towards a neighbouring F", "contact_hyperfine_field_T": null}}}, "ground_state": {"method": "r²SCAN", "program": "dft", "energy_above_hull_meV_per_atom": 17, "magnetic_order": "antiferromagnetic", "kind_of_order_is_decided_in_this_method": false}, "notes_on_the_results": {"notes": ["The parameters are for atoms at rest. Velocities are for the γ ray of 73 keV. The splitting has the sign of eQVzz, for the ground level's tabulated quadrupole moment Q of +751 mb (Stone, IAEA, INDC(NDS)-0833, 2021).", "At Ir the calculation gives a contact hyperfine field of size 74.6 T.", "By Löwdin's projections in the DFT code, Ir's d orbitals hold 6.41 electrons, and dxy + dx²−y² − (dxz + dyz)/2 − dz² is −0.26, with z along the axis of Vzz. These counts move charge from anions to cations, so they compare only between sites with like neighbours, and to about 0.03 electron. A positive imbalance makes Vzz more positive, but uneven p orbitals, which aren't counted, often outweigh it.", "The isomer shift is against Ir metal, from the density at the nucleus by a straight line that is fitted to the measured shifts of 7 sites. So few sites make the known error itself unsure, and five of them are complex ions, which we calculated in salts of our own choice.", "The remaining notes are on the crystal's structure and ground state.", "The magnetic order is undecided, since the lowest states are too close to rank with confidence.", "The gap depends on the order: in r²SCAN and on the same k-points, another state, with a net moment of 4.0 μB per formula unit, has a gap that is 0.14 eV narrower.", "Without a U, the gap in r²SCAN of a compound with moments on an open d shell can be several times too narrow.", "By the formula's charges, its Ir has four 5d electrons, and in an octahedron spin–orbit coupling usually leaves such an ion with no moment (J = 0). So the real crystal may well have no moments on Ir, and no order of them. In our tests K₂OsBr₆ and Ba₂YIrO₆ kept their moments even with the coupling, though both are really non-magnetic (Warzanowski et al., doi:10.1103/PhysRevB.108.125120, 2023; and Hammerath et al., arXiv:1707.06027, 2017)."]}, "run_times": {"this_property": ["r²SCAN single point with electric field gradients (28 atoms, 72 k-points, spin-polarised): 76 s on 4 vCPUs (Intel Xeon).", "r²SCAN single point (28 atoms, 72 k-points, spin-polarised): 58 s on 16 vCPUs (Intel Xeon).", "Together these used 21 vCPU-minutes."]}}